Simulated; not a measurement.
{"formula": "C7H15N3O6", "space_group": "P1", "property": "refractive index and optical absorption", "method": {"name": "r²SCAN+rVV10 by independent particles, moved to HSE06's gap, without excitons, local fields, phonons or spin–orbit coupling", "program": "dft", "known_error": "In our tests on three crystals of molecules or rare-gas atoms the refractive index was 6 to 9% too high, partly because their relaxed cells are denser than the measured ones."}, "notes": ["Local fields, which are strong in a molecule or a molecular ion, would lower the index most along its bonds, and can halve the birefringence, though they hardly changed a carbonate's.", "The onsets rest on HSE06's gap, which is too narrow in such crystals, and leave out excitons, which lower a real edge and so take back much of that error, or reverse it. In our two tests, that gap lay 0.3 and 0.4 eV above the measured edge of absorption.", "Coordinates of k are in the reciprocal axes of the conventional cell.", "The remaining notes are on the crystal's structure and ground state.", "In a crystal of molecules, the gap in r²SCAN+rVV10 was typically 35 to 45% narrower than by G₀W₀ in our tests."], "values": {"refractive_index_at_long_wavelengths": 1.6, "electronic_permittivity": 2.55, "refractive_index_at_589_nm": 1.61, "refractive_index_at_589_nm_by_polarisation": {"at 20° from c": 1.52, "at 40° from b": 1.64, "at 14° from a": 1.67}, "birefringence_at_long_wavelengths": 0.133, "birefringence_at_589_nm": 0.141, "abbe_number": 57, "onset_of_direct_absorption_at_1_per_μm_eV": 6.34, "onset_above_band_gap_eV": 0.03, "onset_of_direct_absorption_at_10_per_μm_eV": 6.51, "direct_absorption_at_589_nm_per_μm": 0, "efficiency_of_an_ideal_solar_cell_0.5_μm_thick_by_direct_absorption_percent": 0.0}, "structure": {"cell": {"a": 4.691, "b": 7.338, "c": 8.365, "alpha": 114.17, "beta": 90.57, "gamma": 105.3}, "sites": [["C", "1a", 0, 0, 0], ["C", "1a", 0.0414, 0.7876, 0.8958], ["C", "1a", 0.1195, 0.1579, 0.9216], ["C", "1a", 0.287, 0.6884, 0.3113], ["C", "1a", 0.3389, 0.4883, 0.1766], ["C", "1a", 0.5007, 0.8755, 0.2957], ["C", "1a", 0.9243, 0.0839, 0.7477], ["H", "1a", 0.0556, 0.6856, 0.2917], ["H", "1a", 0.1272, 0.064, 0.1311], ["H", "1a", 0.2032, 0.2045, 0.4383], ["H", "1a", 0.2355, 0.8017, 0.5763], ["H", "1a", 0.2561, 0.555, 0.4912], ["H", "1a", 0.3486, 0.1633, 0.8963], ["H", "1a", 0.4456, 0.8674, 0.1656], ["H", "1a", 0.5713, 0.7587, 0.5367], ["H", "1a", 0.5704, 0.0964, 0.5451], ["H", "1a", 0.5932, 0.6446, 0.861], ["H", "1a", 0.7282, 0.8645, 0.3061], ["H", "1a", 0.7663, 0.9887, 0.0158], ["H", "1a", 0.8191, 0.4765, 0.7945], ["H", "1a", 0.8826, 0.2352, 0.4337], ["H", "1a", 0.911, 0.3898, 0.0609], ["O", "1a", 0.0935, 0.3007, 0.4387], ["O", "1a", 0.2942, 0.7708, 0.8655], ["O", "1a", 0.4837, 0.0703, 0.4245], ["O", "1a", 0.5799, 0.454, 0.1904], ["O", "1a", 0.7441, 0.181, 0.7395], ["O", "1a", 0.9434, 0.9184, 0.6236], ["N", "1a", 0.1139, 0.3633, 0.0468], ["N", "1a", 0.3443, 0.7017, 0.4917], ["N", "1a", 0.7991, 0.6236, 0.8495]], "relaxed_in": "r²SCAN+rVV10", "starting_structure": "a measured one from the Crystallography Open Database"}, "ground_state": {"method": "r²SCAN+rVV10", "program": "dft", "energy_above_hull_meV_per_atom": 120, "magnetic_order": "none"}, "notes_on_the_results": {"notes": ["Every transition is moved up by 1.30 eV, which makes the least direct gap 6.34 eV, as in HSE06. The band gap in HSE06 is 6.31 eV, and without phonons nothing is absorbed between the two.", "The transition across r²SCAN+rVV10's least direct gap, at a point near k = (−0.47, 0.23, 0.32), is weak: its Kane energy 2|p|²/m is 0.20 eV, as a mean over polarisations. The first transition at that point whose mean Kane energy is 1 eV or more lies 2.94 eV higher.", "Some polarisation reaches 1 per μm at 6.34 eV, and at 6.75 eV all of them do, a spread of 0.41 eV. The first polarisation lies at 57° from a and the last at 31° from c, 84° apart.", "Up to 13 eV, the mean ε₂, smoothed by 0.1 eV, has 6 peaks, of which the lowest in energy and the most prominent are 1.4 at 7.0 eV, 2.0 at 8.0 eV, 1.5 at 9.7 eV and 1.9 at 10.5 eV."]}, "run_times": {"this_property": ["HSE06 single point with band energies (31 atoms, 24 k-points, bands at 6 k-points): 21 s on 16 vCPUs (AMD EPYC).", "r²SCAN+rVV10 single point with independent-particle optics (31 atoms, 72 k-points, 36-point k-mesh for the optics, 115 bands, k·p interpolation between the k-points): 24 s on 16 vCPUs (AMD EPYC).", "r²SCAN+rVV10 single point with independent-particle optics (31 atoms, 72 k-points, 1 k-point for the optics, 48 empty bands): 25 s on 16 vCPUs (AMD EPYC).", "Together these used 19 vCPU-minutes."]}}